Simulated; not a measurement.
{"formula": "Eu2YTaO7", "space_group": "Cmcm", "property": "magnetic ground state among collinear orders", "method": {"name": "r²SCAN", "program": "dft", "known_error": "On compounds whose moments are Eu's in our tests, it told rightly whether a magnet has a net moment or is an antiferromagnet in 40 of 65, gave a net moment to 25 of the 51 antiferromagnets, and gave moments to all 6 that have no magnetic order. Its competing phases and elements may have used any of our builds. Put on one zero, their energies agreed within 0.13 meV per atom in nine of ten, but about one magnetic run in fifty ended in another state."}, "notes": ["The moments are spins alone, and a site's is that within a sphere whose radius is about 0.4 of its atom's shortest bond.", "A label such as O1 counts that element's sites, in the structure's order.", "The values with spin–orbit coupling rest on a further run, with no atom moved and the spins started along c. All the others leave it out.", "r²SCAN puts Eu's filled 4f levels too high, which narrows the gap of a compound of divalent Eu or closes it, and its volume can be 5% too small. It also binds trivalent Eu too weakly, by about 0.6 eV for each Eu atom beyond its usual error, in our test against measurement.", "Beside the open 4f shell of trivalent Ce, Eu or Yb, the gap in r²SCAN usually opens at the 4f levels, and was 4 to 8 times too narrow in our tests on five oxides."], "caution": "Some of these results are doubtful; see the notes after them.", "structure": {"cell": {"a": 7.374, "b": 10.702, "c": 7.581}, "sites": [["Eu", "8g", 0.235, 0.2666, 0.25], ["Y", "4a", 0, 0, 0], ["Ta", "4b", 0, 0.5, 0], ["O", "4c", 0, 0.1348, 0.25], ["O", "4c", 0, 0.4414, 0.25], ["O", "4c", 0, 0.876, 0.25], ["O", "16h", 0.199, 0.3779, 0.5294]], "relaxed_in": "r²SCAN", "starting_structure": "a guess, made by putting other elements into another crystal's structure, and relaxing or resizing it with learned potentials"}, "values": {"magnetic_order": "ferromagnetic", "kind_of_order_is_decided_in_this_method": false, "net_moment_μB_per_formula_unit": 12.0, "magnetisation_T": 0.94, "site_moments_μB": {"Eu": 5.93, "O1": -0.11, "O3": -0.07, "O4": -0.03}, "with_spin_orbit": {"sizes_of_spin_moments_μB": {"Eu": 5.9}, "net_spin_moment_μB_per_formula_unit": 11.95}, "without_it_on_the_same_k_points": {"sizes_of_spin_moments_μB": {"Eu": 5.93}, "net_spin_moment_μB_per_formula_unit": 12.0}, "list_of_orders": [{"order": "parallel spins", "energy_meV_per_magnetic_atom": 0}, {"order": "spins opposed in none of the Eu–Eu pairs at 3.47 Å, none at 3.81 Å and all at 5.36 Å", "energy_meV_per_magnetic_atom": 0.2}, {"order": "spins opposed in none of the Eu–Eu pairs at 3.47 Å, all at 3.81 Å and all at 5.36 Å", "energy_meV_per_magnetic_atom": 0.2}, {"order": "spins opposed in none of the Eu–Eu pairs at 3.47 Å, half at 3.81 Å and all at 5.36 Å", "energy_meV_per_magnetic_atom": 0.2}, {"order": "spins opposed in all of the Eu–Eu pairs at 3.47 Å, half at 3.81 Å and half at 5.36 Å", "energy_meV_per_magnetic_atom": 5.9}]}, "ground_state": {"method": "r²SCAN", "program": "dft", "energy_above_hull_meV_per_atom": 34}, "notes_on_the_results": {"notes": ["By their coarse meshes of k-points, the list's energies can be several meV off.", "Its Eu has a moment of about 6 μB, which marks it as trivalent, or nearly so. The real trivalent ion has no moment in its ground state, since its orbital moment, which is left out here, cancels its spin. r²SCAN also puts its one empty majority-spin 4f level at or just above the Fermi level, which closes any real gap or makes it far too narrow.", "The magnetic order is undecided, since the lowest states are too close to rank with confidence. One of them has opposed spins and no net moment, and the values are for another.", "This is the lowest state found from 15 collinear starts. The list's distances and energies, per Eu, are from rougher runs with fewer k-points, on the structure relaxed from parallel spins. The gap depends on the order: in r²SCAN and on the same k-points, another state, with opposed spins and no net moment, has a gap that is 0.18 eV wider. In the rougher runs, an opposed order at +3.5 meV per Eu has a gap in r²SCAN that is 0.24 eV wider than parallel spins'. The list leaves out further states, from +0.3 up."]}}